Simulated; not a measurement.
{"series": "The ions of RuF₂₋ₙ(NH2)ₙ, in the gas", "what_changes": "the number of F ligands that NH2 replaces, n", "about": "These values are gathered from the members' own records, and the series may have further members that aren't given here. A pair of members is compared in the methods that have both. The methods disagree on it if two put it in opposite orders, each by more than any stated margin, and it's otherwise too close to tell if one is within that margin. Signs are counted likewise. A percentage is null where the mean size is within the margin. Agreement between methods doesn't show that they're right.", "quantities": [{"quantity": "the vertical ionisation energy, in eV", "methods_and_checks": ["Single points in PySCF, in a triple-zeta basis with diffuse functions (quadruple zeta for CCSD(T)), on ωB97X-D3(BJ) structures, with a shared spin–orbit shift and, unless the value is vertical, zero-point energy. A member may never have been made. The check that follows covers only the members that are marked as within it. On 24 measured vertical ionisation energies of transition metals' compounds (d⁰ and d¹⁰ halides and oxides, metallocenes and two carbonyls), ωB97M-V is off by a mean of 0.22 eV (2.3%), which passes the limit of 5% that was set beforehand, as do its trends."], "members": [{"member": "RuF2", "ωB97M-V": 10.5, "PBE0-D3(BJ)": 10.53, "r²SCAN-D4": 10.35, "B2GP-PLYP-D3(BJ)": 10.59, "CCSD(T)": 10.67}, {"member": "RuF(NH2)", "note": "In ωB97M-V, RuF(NH2)⁺ at the neutral's structure is a mixture of spins (⟨S²⟩ is 4.27, against 3.75 for a pure quartet), and no energy is corrected for that.", "ωB97M-V": 8.87, "PBE0-D3(BJ)": 8.81, "r²SCAN-D4": 8.66, "B2GP-PLYP-D3(BJ)": 8.99, "CCSD(T)": 8.89}, {"member": "Ru(NH2)2", "note": "The quintet of Ru(NH2)2 lies too close to its triplet to be sure of its spin.", "ωB97M-V": 7.48, "PBE0-D3(BJ)": 7.5, "r²SCAN-D4": 7.44, "B2GP-PLYP-D3(BJ)": 7.43, "CCSD(T)": 7.39}], "agreement": {"margin": 0.05, "all methods": {"on_each_member's_sign": {"agree": 3, "disagree": 0}, "on_each_pair's_order": {"agree": 3, "disagree": 0}}, "PBE0-D3(BJ) against ωB97M-V": {"on_each_member's_sign": {"agree": 3, "disagree": 0}, "on_each_pair's_order": {"agree": 3, "disagree": 0}, "mean_difference": -0.00333, "mean_absolute_difference_as_percent_of_the_mean_size": 0.4, "mean_absolute_difference_in_changes_between_members_as_percent_of_their_mean_size": 3.0}, "r²SCAN-D4 against ωB97M-V": {"on_each_member's_sign": {"agree": 3, "disagree": 0}, "on_each_pair's_order": {"agree": 3, "disagree": 0}, "mean_difference": -0.133, "mean_absolute_difference_as_percent_of_the_mean_size": 1.5, "mean_absolute_difference_in_changes_between_members_as_percent_of_their_mean_size": 5.6}, "B2GP-PLYP-D3(BJ) against ωB97M-V": {"on_each_member's_sign": {"agree": 3, "disagree": 0}, "on_each_pair's_order": {"agree": 3, "disagree": 0}, "mean_difference": 0.0533, "mean_absolute_difference_as_percent_of_the_mean_size": 1.0, "mean_absolute_difference_in_changes_between_members_as_percent_of_their_mean_size": 5.6}, "CCSD(T) against ωB97M-V": {"on_each_member's_sign": {"agree": 3, "disagree": 0}, "on_each_pair's_order": {"agree": 3, "disagree": 0}, "mean_difference": 0.0333, "mean_absolute_difference_as_percent_of_the_mean_size": 1.0, "mean_absolute_difference_in_changes_between_members_as_percent_of_their_mean_size": 8.6}}}, {"quantity": "the adiabatic ionisation energy, in eV", "methods_and_checks": ["Single points in PySCF, in a triple-zeta basis with diffuse functions (quadruple zeta for CCSD(T)), on ωB97X-D3(BJ) structures, with a shared spin–orbit shift and, unless the value is vertical, zero-point energy. A member may never have been made. Each ion has the lowest form that any start reached. Other isomers weren't searched for, and may lie lower. The check that follows covers only the members that are marked as within it. On 23 measured adiabatic ionisation energies of transition metals' compounds (small oxides, carbonyls, Cp compounds and three monofluorides), ωB97M-V is off by a mean of 0.22 eV (2.9%), which passes the limit of 5% that was set beforehand, as do its trends."], "members": [{"member": "RuF2", "ωB97M-V": 10.29, "PBE0-D3(BJ)": 10.31, "r²SCAN-D4": 10.21, "B2GP-PLYP-D3(BJ)": 10.4, "CCSD(T)": 10.49}, {"member": "RuF(NH2)", "note": "In the reference determinant of B2GP-PLYP-D3(BJ), RuF(NH2)⁺ is a mixture of spins (⟨S²⟩ is 4.07, against 3.75 for a pure quartet), which makes B2GP-PLYP-D3(BJ) less sure.", "ωB97M-V": 8.71, "PBE0-D3(BJ)": 8.62, "r²SCAN-D4": 8.46, "B2GP-PLYP-D3(BJ)": 8.88, "CCSD(T)": 8.68}, {"member": "Ru(NH2)2", "note": "The quintet of Ru(NH2)2 lies too close to its triplet to be sure of its spin.", "ωB97M-V": 7.32, "PBE0-D3(BJ)": 7.28, "r²SCAN-D4": 7.25, "B2GP-PLYP-D3(BJ)": 7.19, "CCSD(T)": 7.23}], "agreement": {"margin": 0.05, "all methods": {"on_each_member's_sign": {"agree": 3, "disagree": 0}, "on_each_pair's_order": {"agree": 3, "disagree": 0}}, "PBE0-D3(BJ) against ωB97M-V": {"on_each_member's_sign": {"agree": 3, "disagree": 0}, "on_each_pair's_order": {"agree": 3, "disagree": 0}, "mean_difference": -0.0367, "mean_absolute_difference_as_percent_of_the_mean_size": 0.6, "mean_absolute_difference_in_changes_between_members_as_percent_of_their_mean_size": 3.7}, "r²SCAN-D4 against ωB97M-V": {"on_each_member's_sign": {"agree": 3, "disagree": 0}, "on_each_pair's_order": {"agree": 3, "disagree": 0}, "mean_difference": -0.133, "mean_absolute_difference_as_percent_of_the_mean_size": 1.5, "mean_absolute_difference_in_changes_between_members_as_percent_of_their_mean_size": 6.1}, "B2GP-PLYP-D3(BJ) against ωB97M-V": {"on_each_member's_sign": {"agree": 3, "disagree": 0}, "on_each_pair's_order": {"agree": 3, "disagree": 0}, "mean_difference": 0.05, "mean_absolute_difference_as_percent_of_the_mean_size": 1.6, "mean_absolute_difference_in_changes_between_members_as_percent_of_their_mean_size": 10.1}, "CCSD(T) against ωB97M-V": {"on_each_member's_sign": {"agree": 3, "disagree": 0}, "on_each_pair's_order": {"agree": 3, "disagree": 0}, "mean_difference": 0.0267, "mean_absolute_difference_as_percent_of_the_mean_size": 1.2, "mean_absolute_difference_in_changes_between_members_as_percent_of_their_mean_size": 9.8}}}, {"quantity": "the adiabatic electron affinity, in eV", "methods_and_checks": ["Single points in PySCF, in a triple-zeta basis with diffuse functions (quadruple zeta for CCSD(T)), on ωB97X-D3(BJ) structures, with a shared spin–orbit shift and, unless the value is vertical, zero-point energy. A member may never have been made. Each ion has the lowest form that any start reached. Other isomers weren't searched for, and may lie lower. The check that follows covers only the members that are marked as within it. On 36 measured adiabatic electron affinities of transition metals' compounds (mostly oxides and carbonyls, with only two halides), ωB97M-V is off by a mean of 0.20 eV (9.8%), which passes the limit of 12% that was set beforehand, as do its trends."], "members": [{"member": "RuF2", "ωB97M-V": 2.02, "PBE0-D3(BJ)": 1.82, "r²SCAN-D4": 1.88, "B2GP-PLYP-D3(BJ)": 2.0, "CCSD(T)": 2.01}, {"member": "RuF(NH2)", "ωB97M-V": 1.61, "PBE0-D3(BJ)": 1.41, "r²SCAN-D4": 1.47, "B2GP-PLYP-D3(BJ)": 1.61, "CCSD(T)": 1.65}, {"member": "Ru(NH2)2", "note": "The quintet of Ru(NH2)2 lies too close to its triplet to be sure of its spin. Ru(NH2)2⁻ keeps 2 imaginary modes, of up to 130i cm⁻¹, which pushing the atoms that way didn't remove.", "ωB97M-V": 1.19, "PBE0-D3(BJ)": 1.01, "r²SCAN-D4": 1.02, "B2GP-PLYP-D3(BJ)": 1.17, "CCSD(T)": 1.31}], "agreement": {"margin": 0.05, "all methods": {"on_each_member's_sign": {"agree": 3, "disagree": 0}, "on_each_pair's_order": {"agree": 3, "disagree": 0}}, "PBE0-D3(BJ) against ωB97M-V": {"on_each_member's_sign": {"agree": 3, "disagree": 0}, "on_each_pair's_order": {"agree": 3, "disagree": 0}, "mean_difference": -0.193, "mean_absolute_difference_as_percent_of_the_mean_size": 12.0, "mean_absolute_difference_in_changes_between_members_as_percent_of_their_mean_size": 2.4}, "r²SCAN-D4 against ωB97M-V": {"on_each_member's_sign": {"agree": 3, "disagree": 0}, "on_each_pair's_order": {"agree": 3, "disagree": 0}, "mean_difference": -0.15, "mean_absolute_difference_as_percent_of_the_mean_size": 9.3, "mean_absolute_difference_in_changes_between_members_as_percent_of_their_mean_size": 3.6}, "B2GP-PLYP-D3(BJ) against ωB97M-V": {"on_each_member's_sign": {"agree": 3, "disagree": 0}, "on_each_pair's_order": {"agree": 3, "disagree": 0}, "mean_difference": -0.0133, "mean_absolute_difference_as_percent_of_the_mean_size": 0.8, "mean_absolute_difference_in_changes_between_members_as_percent_of_their_mean_size": 2.4}, "CCSD(T) against ωB97M-V": {"on_each_member's_sign": {"agree": 3, "disagree": 0}, "on_each_pair's_order": {"agree": 3, "disagree": 0}, "mean_difference": 0.05, "mean_absolute_difference_as_percent_of_the_mean_size": 3.5, "mean_absolute_difference_in_changes_between_members_as_percent_of_their_mean_size": 15.7}}}, {"quantity": "the peak of the total cross section for ionisation by electrons, in Å²", "methods_and_checks": ["The binary-encounter-Bethe (BEB) model, on PySCF's Hartree–Fock orbitals with its threshold moved to DFT's ionisation energy, or on G₀W₀'s levels from ωB97X-D3(BJ). Both have core potentials beyond Ne. On 1 measured peak cross section of a transition metal's compound, BEB on Hartree–Fock's levels is off by 0.30 Å² (2.0%), but that is too few to judge."], "members": [{"member": "RuF2", "BEB on Hartree–Fock's levels": 6.28, "BEB on G₀W₀'s levels": 7.77}, {"member": "RuF(NH2)", "BEB on Hartree–Fock's levels": 8.21, "BEB on G₀W₀'s levels": 10.0}, {"member": "Ru(NH2)2", "note": "The quintet of Ru(NH2)2 lies too close to its triplet to be sure of its spin.", "BEB on Hartree–Fock's levels": 11.1, "BEB on G₀W₀'s levels": 13.6}], "agreement": {"BEB on G₀W₀'s levels against BEB on Hartree–Fock's levels": {"on_each_member's_sign": {"agree": 3, "disagree": 0}, "on_each_pair's_order": {"agree": 3, "disagree": 0}, "mean_difference": 1.93, "mean_absolute_difference_as_percent_of_the_mean_size": 22.6, "mean_absolute_difference_in_changes_between_members_as_percent_of_their_mean_size": 21.0}}}, {"quantity": "the mean static electronic polarisability, in Å³", "methods_and_checks": ["ωB97M-V without its VV10 term, in PySCF, with all electrons in x2c-TZVPPall and diffuse functions. The polarisability is the electronic part alone, from the dipole in small static fields. The check that follows covers only the members that are marked as within it. On 16 measured polarisabilities (of hydrides, halides, three metallocenes and OsO4), ωB97M-V is off by a mean of 0.31 Å³ (3.6%), which passes the limit of 6% that was set beforehand, as do its trends."], "members": [{"member": "RuF2", "ωB97M-V": 4.79}, {"member": "RuF(NH2)", "ωB97M-V": 7.04}, {"member": "Ru(NH2)2", "note": "The quintet of Ru(NH2)2 lies too close to its triplet to be sure of its spin.", "ωB97M-V": 9.57}]}]}